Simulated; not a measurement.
{"formula": "PtS2", "space_group": "P-3m1", "property": "one free layer's structure and bands, and the energy to peel it off the crystal", "method": {"name": "r²SCAN+rVV10, with HSE06 for the gap that is marked so", "program": "dft", "known_error": "In our tests its exfoliation energies lay within the wide scatter of measurements for three crystals and 35% under the one measurement for a fourth, the gaps of 11 monolayers were on average a fifth narrower than tunnelling spectra give on a substrate (which itself narrows them), and the ionisation energies of three dichalcogenides were within 0.15 eV of the usual values on a substrate, so that with the narrow gaps their affinities came out 0.4 to 0.6 eV too large, while wide-gap BN's ionisation energy was 1.5 eV too small. Those tests were all without HSE06."}, "notes": ["The layer's other figures leave out spin–orbit coupling.", "The shortest contact between the crystal's layers is S–S.", "The layer was relaxed with about 14 Å of vacuum between its images, keeping its symmetry, and wasn't tested for distortions or unstable vibrations. Its cell is converged to about 0.3% by its stress, with any steps made between relaxations in fixed cells.", "The space group and the ground state are the bulk crystal's, as are the sizes of the errors in the later notes, though their warnings about the method hold for the layer too."], "caution": "Some of these results are doubtful; see the notes after them.", "values": {"exfoliation_energy_meV_per_Å2": 21.8, "exfoliation_energy_meV_per_atom": 80, "layer_band_gap_eV": 2.06, "layer_gap_is_direct": false, "layer_least_direct_gap_eV": 2.19, "layer_valence_top_at": "a point 0.5 of the way from Γ to K", "layer_conduction_bottom_at": "a point 0.5 of the way from Γ to M", "layer_band_gap_hse06_eV": 2.7, "layer_band_gap_with_spin_orbit_eV": 2.01, "layer_ionisation_energy_eV": 6.68, "layer_electron_affinity_eV": 4.62, "layer_magnetic_order": "none", "layer_thickness_between_outermost_nuclei_Å": 2.49, "layer_strain_when_freed_percent": -0.8, "layer_spacing_in_the_crystal_Å": 5.13, "shortest_contact_between_layers_Å": 3.37}, "structure": {"free_layer": {"layer_group_in_its_standard_setting": "p-3m1", "cell": {"a": 3.523, "b": 3.523, "gamma": 120.0}, "columns": ["element", "x", "y", "height_Å"], "atoms": [["Pt", 0.0, 0.0, 0.0], ["S", 0.6667, 0.3333, -1.246], ["S", 0.3333, 0.6667, 1.246]], "relaxed_in": "r²SCAN+rVV10"}, "bulk_crystal": {"cell": {"a": 3.552, "c": 5.128}, "sites": [["Pt", "1a", 0, 0, 0], ["S", "2d", "1/3", "2/3", 0.2391]], "relaxed_in": "r²SCAN+rVV10", "starting_structure": "a calculated one from the Open Quantum Materials Database"}}, "ground_state": {"method": "r²SCAN+rVV10", "program": "dft", "energy_above_hull_meV_per_atom": 0, "magnetic_order": "none"}, "notes_on_the_results": {"notes": ["Where the edges lie is less sure than the gap, since other valleys may come close.", "In HSE06, by the DFT code, at the same positions and without spin–orbit coupling, the layer's gap is 2.70 eV, indirect by 0.17 eV. The crystal's gap in HSE06 is 1.23 eV.", "In the DFT code's r²SCAN+rVV10, the layer's gap is 2.01 eV with spin–orbit coupling and 2.06 eV without.", "The remaining notes are on the crystal's structure and ground state.", "The crystal's relaxation began in space group C2/m with 3 atoms in the primitive cell, and ended within 0.03 Å of the higher symmetry of space group P-3m1.", "At its size, the gap in r²SCAN+rVV10 is typically 20 to 40% too narrow, by our tests, and can be under half the real one."]}, "run_times": {"this_property": ["r²SCAN+rVV10 single point, 8 runs (3 atoms): from 4 s to 13 s (both of those: 648 k-points) on 4 vCPUs (AMD EPYC), summing to 65 s.", "r²SCAN+rVV10 relaxation in a fixed cell, 3 runs (3 atoms, 81 k-points, cell with vacuum, 4 steps): 5 to 7 s each on 4 vCPUs (AMD EPYC), summing to 17 s.", "r²SCAN+rVV10 single point with band energies, 8 runs (3 atoms, 49 k-points, cell with vacuum): from 5 s (bands at 7 k-points) to 7 s (bands at 22 k-points) on 4 vCPUs (AMD EPYC), summing to 49 s.", "HSE06 single point with band energies, 2 runs (3 atoms): 8 s (288 k-points, bands at 3 k-points) and 11 s (98 k-points, bands at 7 k-points, cell with vacuum) on 16 vCPUs (AMD EPYC).", "HSE06 single point (3 atoms, 288 k-points): 8 s on 16 vCPUs (AMD EPYC).", "r²SCAN+rVV10+SOC single point with band energies (3 atoms, 36 k-points, bands at 14 k-points, cell with vacuum): 9 s on 4 vCPUs (AMD EPYC).", "Together these used 17 vCPU-minutes."]}}